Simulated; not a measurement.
{"formula": "FeNiP4", "space_group": "P2/m", "property": "altermagnetism and spin splitting", "method": {"name": "r²SCAN", "program": "dft", "known_error": "Its classing of a given order agreed with a second analysis for all 137 antiferromagnets in our tests, so it is as sure as the calculated order and structure."}, "notes": ["The remaining notes are on the crystal's structure and ground state.", "r²SCAN puts the magnetic metals Cr, Fe and Co too low in energy beside many of their compounds, so one that has been made can seem unstable, most of all where that element is among its competing phases.", "r²SCAN can give a metal moments that are too large, or that the real one lacks, and can choose the wrong order."], "caution": "The crystal's structure or ground state is in some doubt; see the notes after the results.", "structure": {"cell": {"a": 4.757, "b": 3.006, "c": 5.565, "beta": 90.17}, "sites": [["Fe", "1a", 0, 0, 0], ["Ni", "1h", 0.5, 0.5, 0.5], ["P", "2m", 0.175, 0, 0.3687], ["P", "2n", 0.3187, 0.5, 0.876]], "relaxed_in": "r²SCAN", "starting_structure": "a calculated one from the Open Quantum Materials Database"}, "values": {"is_altermagnet": false, "largest_spin_moment_within_a_sphere_μB": 0.79}, "ground_state": {"method": "r²SCAN", "program": "dft", "energy_above_hull_meV_per_atom": 15, "magnetic_order": "antiferromagnetic", "kind_of_order_is_decided_in_this_method": false}, "notes_on_the_results": {"notes": ["In the calculated order, spins are parallel out to 4.76 Å, and opposed in all of the Fe–Fe pairs at 5.56 Å and in none at 5.63 Å. The real crystal's pattern can be another.", "It isn't an altermagnet, since a translation takes one spin's atoms to the other's, which makes the two spins' bands the same at every k-point. None of the orders that were searched is one.", "The remaining notes are on the crystal's structure and ground state.", "The magnetic order is undecided, since the lowest states are too close to rank with confidence."]}}